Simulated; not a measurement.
{"material": "amorphous La₂Si₂O₇", "defect": "Si vacancy", "method": "These results are calculated by density functional theory, in the hybrid HSE06 unless a key names another functional. The film is modelled by 6 periodic cells, with no surface, which were chosen from 8 for a low energy, a wide gap and few dangling bonds. First the learned potential PET-MAD-S 1.6 quenched them from the melt at about 70 K/ps, with springs to keep hot anions from pairing. r²SCAN then aged each by keeping whichever of over 100 local disturbances lowered it, and r²SCAN+rVV10 relaxed it to zero stress. Plain r²SCAN then relaxed its atoms once more. Each site is a random Si atom of a cell. The film only relaxes about the defect, and isn't melted or annealed with it. The search can move the defect by a bond or more, and to another place at each charge. Our plane-wave PAW DFT code relaxed each charge at fixed volume and spin, first in r²SCAN (500 eV) from distorted starts and from the neighbouring charges' structures, and then in HSE06 (450 eV) from the best of those, at Γ. Spin–orbit coupling and zero-point motion are left out. Charged cells have Kumagai and Oba's correction, and vertical levels that of Gake et al., both in our own code, with the film's dielectric constants from perturbation theory in r²SCAN, at Γ in one to three of its cells.", "known_error": "In our tests, mostly on vacancies, H and main-group guests in oxides and nitrides, a site's thermodynamic level in HSE06 moved by 0.05 eV in VASP at the same structures (root mean square), by 0.2 in a cell four times as large, and by 0.2 with 60% more starts, which moved a mean of six sites by 0.1. Most hardly moved, and a few by 1 eV or more. Those starts moved HSE06's vertical levels by 0.4 eV, and formation energies in both HSE06 and r²SCAN by 0.2, apart from two sites in Si₃N₄. Where we compared them, HSE06's gaps of such cells lay from about 1.5 eV under measured ones (SiO₂ and AlN) to about 1 over (Nb₂O₅), so whether a level near an edge is in a real film's gap isn't settled.", "check_against_measurements": "In HSE06, eleven vertical levels in amorphous oxides were 0.9 eV from measured absorption, photoemission and detrapping energies (root mean square), which misses our bar of 0.6, though an absorption also has the attraction that these leave out. The error in a change was 1.2 eV, against 2.1 for predicting none. HSE06's thermodynamic levels in two silicate glasses failed against redox potentials in melts: under 80% of pairs were in order, and changes were worse than predicting none. A melt compensates each charge and these cells don't, and the errors follow the defect's charge, by about 1 eV for each unit.", "definitions": "A level is the Fermi level at which two relaxed charges are equal in energy, whatever barrier lies between them. A vertical level keeps the atoms of its first charge, and has no attraction between electron and hole. Each method's edges are its own highest filled and lowest empty levels of the same cell with nothing added. They can be tail states, and they and the film's own traps can lie on the miscoordinated atoms that a fast quench leaves. U is the level at which a charge gains an electron less that at which it loses one. It is given only at sites where every carrier is on or beside the defect, so its mean needn't be the difference of the mean levels. A carrier counts as spread if under about half of it lies in a sphere of 15 atoms' volume. So small a cell can't hold a shallow, hydrogen-like state. A state with no unpaired electron is spin-restricted. Each method has its own state of each charge, which is the lowest that it found, except that one with a spread carrier has to be 0.7 eV lower to count, and one with a carrier trapped elsewhere 0.5 eV. Charges that weren't tried can be lower, as the film itself can trap further carriers. A bond is any contact within 0.45 Å of the covalent radii's sum that no third atom bridges at over 80°. Formation energies have the Fermi level at the method's own valence edge, and exchange atoms with Si. They leave out what the glass itself gained, where undoing the defect shows a gain. An atom's spin or share is that in its Voronoi cell.", "charges_tried": ["−2", "−3", "−4"], "site": "3 of 6", "place_angstrom": [10.47, 4.58, 9.84], "bonds_of_the_Si_that_was_there_in_r2scan": "O at 1.59, O at 1.62, O at 1.64, O at 1.66 Å", "the_host_cells_atoms_by_number_of_bonds_in_r2scan": {"La": {"6": 5, "7": 5, "8": 8, "9": 2}, "O": {"2": 6, "3": 41, "4": 23}, "Si": {"4": 20}}, "structure_before_relaxing_made_from_the_r2scan_host": {"lattice_angstrom": [[11.81, 0.289, 0.08], [0.31, 12.136, 0.123], [0.08, 0.119, 11.095]], "positions_angstrom": {"La1": [2.9, 0.61, 9.01], "La2": [9.07, 11.28, 7.89], "La3": [2.31, 6.81, 6.13], "La4": [4.66, 9.2, 4.37], "La5": [11.25, 7.56, 8.66], "La6": [0.6, 5.82, 1.47], "La7": [6.81, 10.69, 10.8], "La8": [9.57, 10.45, 2.65], "La9": [7.9, 5.48, 3.85], "La10": [0.97, 10.53, 6.26], "La11": [8.56, 6.99, 11.6], "La12": [9.14, 1.71, 4.58], "La13": [5.06, 5.18, 8.79], "La14": [9.19, 1.2, 11.03], "La15": [0.87, 11.96, 1.95], "La16": [0.75, 3.51, 7.18], "La17": [2.43, 9.13, 9.3], "La18": [5.68, 0.38, 2.59], "La19": [8.43, 3.97, 7.58], "La20": [3.41, 3.12, 1.04], "O21": [3.61, 7.03, 4.22], "O22": [7.1, 0.71, 9.63], "O23": [8.94, 7.86, 9.38], "O24": [3.94, 8.6, 0.26], "O25": [1.64, 11.87, 4.22], "O26": [6.65, 7.6, 4.76], "O27": [5.0, 1.09, 6.69], "O28": [6.82, 0.6, 4.6], "O29": [8.92, 9.14, 4.76], "O30": [3.34, 6.92, 8.65], "O31": [2.51, 10.79, 0.04], "O32": [4.67, 9.29, 6.69], "O33": [6.91, 8.97, 8.21], "O34": [2.03, 9.01, 4.79], "O35": [6.86, 9.89, 3.4], "O36": [3.17, 5.23, 2.19], "O37": [11.98, 10.16, 3.12], "O38": [2.94, 4.69, 10.07], "O39": [4.77, 1.83, 10.42], "O40": [10.56, 5.8, 10.9], "O41": [9.24, 3.58, 9.91], "O42": [4.37, 11.6, 4.32], "O43": [10.91, 11.25, 0.69], "O44": [5.34, 5.19, 3.84], "O45": [10.7, 5.78, 3.21], "O46": [1.29, 7.5, 2.7], "O47": [10.44, 9.49, 6.88], "O48": [10.03, 0.85, 8.82], "O49": [5.5, 2.84, 2.14], "O50": [9.65, 4.89, 5.37], "O51": [5.05, 7.22, 2.17], "O52": [1.03, 3.55, 1.19], "O53": [6.73, 11.1, 6.85], "O54": [10.39, 2.67, 6.82], "O55": [5.1, 10.7, 8.98], "O56": [7.32, 4.92, 1.54], "O57": [7.09, 2.51, 0.25], "O58": [8.72, 7.52, 6.82], "O59": [2.34, 10.97, 8.01], "O60": [1.3, 5.56, 8.09], "O61": [6.45, 3.23, 8.85], "O62": [10.83, 12.27, 6.54], "O63": [1.3, 6.91, 10.31], "O64": [0.58, 4.98, 5.29], "O65": [9.18, 10.7, 10.1], "O66": [11.88, 3.7, 9.9], "O67": [11.14, 1.9, 0.81], "O68": [4.91, 10.83, 1.3], "O69": [2.7, 1.45, 5.34], "O70": [0.65, 1.19, 7.76], "O71": [4.4, 5.44, 6.44], "O72": [7.17, 6.17, 8.38], "O73": [11.66, 9.65, 9.78], "O74": [9.96, 8.83, 0.77], "O75": [7.87, 11.76, 1.43], "O76": [10.86, 7.32, 5.41], "O77": [6.65, 8.42, 11.42], "O78": [1.23, 8.38, 7.42], "O79": [2.95, 1.18, 2.58], "O80": [3.14, 2.72, 7.54], "O81": [4.57, 3.16, 5.2], "O82": [2.78, 9.71, 2.43], "O83": [7.78, 1.22, 6.79], "O84": [5.24, 6.3, 10.8], "O85": [10.06, 0.36, 3.17], "O86": [8.05, 2.83, 2.81], "O87": [6.83, 4.41, 5.77], "O88": [8.32, 7.65, 2.77], "O89": [1.84, 1.67, 10.84], "O90": [10.46, 5.19, 8.32], "Si91": [5.71, 10.0, 7.66], "Si92": [2.77, 0.45, 4.03], "Si93": [7.58, 8.55, 3.9], "Si94": [3.86, 2.16, 6.22], "Si95": [6.98, 3.34, 1.68], "Si96": [10.54, 10.11, 10.84], "Si97": [2.23, 5.96, 9.38], "Si98": [3.55, 10.04, 1.01], "Si99": [6.31, 2.08, 9.98], "Si100": [10.89, 1.29, 7.54], "Si101": [7.85, 7.6, 8.21], "Si102": [5.18, 7.51, 0.56], "Si103": [0.5, 2.51, 0.08], "Si104": [1.49, 8.96, 3.25], "Si105": [4.2, 6.11, 3.05], "Si106": [10.94, 5.74, 4.8], "Si107": [9.76, 8.39, 5.94], "Si108": [5.27, 4.61, 5.38], "Si109": [6.45, 0.54, 6.17]}}, "gap_in_hse06_ev": 5.94, "gap_in_r2scan_ev": 4.68, "levels": [{"charges": "−2/−3", "above_valence_edge_in_hse06_ev": 3.16, "below_conduction_edge_in_hse06_ev": 2.78, "above_valence_edge_in_r2scan_ev": 2.22}, {"charges": "−3/−4", "above_valence_edge_in_hse06_ev": 2.03, "below_conduction_edge_in_hse06_ev": 3.91, "above_valence_edge_in_r2scan_ev": 1.29}, {"charges": "−2/−4", "above_valence_edge_in_hse06_ev": 2.59, "below_conduction_edge_in_hse06_ev": 3.34, "above_valence_edge_in_r2scan_ev": 1.75}], "vertical_levels": [{"from_charge": "−3", "to_charge": "−4", "above_valence_edge_in_hse06_ev": 3.82, "below_conduction_edge_in_hse06_ev": 2.12}, {"from_charge": "−4", "to_charge": "−3", "above_valence_edge_in_hse06_ev": 0.72, "below_conduction_edge_in_hse06_ev": 5.22}], "u_by_charge_in_hse06_ev": {"−3": -1.12}, "states_in_hse06": [{"charge": "−2", "unpaired_electrons": 0, "carriers": "on or beside the defect", "lowest_of_the_charges_tried_at_fermi_levels": "below 2.59 eV", "formation_energy_in_r2scan_ev": 13.79, "correction_included_in_hse06_ev": 0.6, "new_bonds_between_anions": ["O40–O90 at 1.44 Å"], "other_minima": [{"uncorrected_energy_over_this_in_hse06_ev": 0.71, "unpaired_electrons": 0}], "unpaired_electrons_tried_in_either_method": [0, 2], "starts": {"HSE06": 2, "r²SCAN": 32}, "largest_force_ev_per_angstrom": 0.028, "relaxed_positions_of_atoms_that_moved_over_0.15_angstrom": {"La1": [3.04, 0.53, 9.35], "La2": [9.31, 11.22, 7.88], "La3": [1.73, 6.95, 5.76], "La4": [4.71, 9.33, 4.28], "La5": [11.33, 8.08, 8.85], "La6": [0.64, 6.14, 1.47], "La7": [7.24, 10.03, 11.23], "La8": [9.46, 10.82, 2.79], "La9": [7.43, 5.38, 4.3], "La10": [1.28, 10.88, 6.42], "La11": [8.42, 6.05, 11.49], "La12": [9.38, 2.06, 4.84], "La13": [5.22, 5.33, 8.69], "La14": [9.06, 1.51, 11.04], "La15": [0.67, 12.47, 2.06], "La16": [1.49, 3.46, 7.23], "La17": [3.08, 9.07, 9.01], "La18": [5.43, 0.38, 2.28], "La19": [9.7, 4.26, 8.66], "La20": [3.39, 3.53, 0.69], "O21": [3.58, 7.16, 4.35], "O22": [7.15, 1.5, 9.53], "O23": [8.75, 8.61, 8.98], "O24": [3.99, 8.36, 0.25], "O25": [1.45, 12.28, 4.38], "O26": [6.65, 7.74, 4.45], "O27": [5.23, 0.46, 6.32], "O28": [6.43, -0.8, 4.26], "O29": [9.05, 8.83, 4.47], "O30": [3.43, 6.83, 8.27], "O31": [2.8, 10.63, -0.1], "O32": [4.65, 9.45, 6.6], "O33": [6.46, 8.04, 7.78], "O34": [2.05, 9.37, 4.77], "O35": [7.47, 9.34, 2.47], "O36": [2.88, 5.38, 2.32], "O37": [12.03, 10.46, 2.96], "O38": [2.79, 4.58, 9.3], "O39": [4.86, 1.15, 11.01], "O40": [10.61, 6.99, 11.05], "O41": [8.86, 3.92, 10.57], "O42": [4.06, 11.64, 4.0], "O43": [10.83, 11.69, 0.73], "O44": [4.92, 5.02, 4.02], "O45": [11.13, 5.46, 3.1], "O46": [0.99, 7.63, 3.2], "O47": [10.41, 9.34, 6.67], "O48": [10.01, 1.37, 8.81], "O49": [5.04, 2.83, 2.33], "O50": [9.58, 4.65, 5.06], "O51": [4.97, 7.02, 2.24], "O52": [1.04, 4.07, 0.56], "O53": [7.06, 10.54, 6.94], "O54": [10.78, 2.87, 6.82], "O55": [5.5, 10.08, 9.1], "O56": [6.95, 4.78, 1.92], "O57": [6.91, 2.29, 0.85], "O58": [8.76, 7.26, 6.72], "O59": [2.76, 11.05, 8.06], "O60": [0.98, 5.84, 7.87], "O61": [5.37, 3.5, 10.11], "O62": [11.01, 12.39, 6.72], "O63": [1.57, 7.06, 10.11], "O64": [0.5, 4.71, 5.38], "O65": [9.01, 11.3, 10.13], "O66": [11.84, 3.65, 9.39], "O67": [11.15, 2.31, 0.64], "O68": [5.03, 10.41, 1.49], "O69": [2.99, 1.61, 5.25], "O70": [0.87, 1.1, 7.79], "O71": [3.3, 4.8, 6.2], "O72": [7.72, 6.05, 8.85], "O73": [11.3, 10.22, 9.66], "O74": [9.6, 9.44, 0.77], "O76": [10.86, 7.05, 5.32], "O77": [6.61, 7.67, 11.28], "O78": [1.33, 8.64, 7.44], "O79": [2.57, 1.38, 2.49], "O80": [3.66, 2.13, 7.66], "O81": [5.15, 2.94, 5.58], "O82": [2.75, 9.45, 2.32], "O83": [7.93, 0.53, 6.02], "O84": [4.64, 5.93, 10.96], "O85": [10.08, 0.84, 3.19], "O86": [7.5, 2.83, 3.47], "O87": [5.99, 5.19, 6.36], "O88": [8.46, 6.86, 2.8], "O89": [1.85, 1.95, 10.73], "O90": [10.38, 6.15, 9.91], "Si91": [5.87, 9.57, 7.62], "Si92": [2.62, 0.67, 3.94], "Si93": [7.84, 8.18, 3.47], "Si94": [4.27, 1.76, 6.24], "Si95": [6.59, 3.24, 2.18], "Si96": [10.34, 10.64, 10.87], "Si97": [2.18, 6.03, 8.99], "Si98": [3.62, 9.8, 0.99], "Si99": [6.08, 2.12, 10.51], "Si100": [11.1, 1.49, 7.63], "Si102": [5.04, 7.12, 0.61], "Si103": [0.45, 2.82, -0.31], "Si104": [1.4, 9.17, 3.28], "Si105": [3.99, 6.12, 3.21], "Si106": [10.97, 5.45, 4.68], "Si107": [9.77, 8.17, 5.79], "Si108": [4.74, 4.52, 5.58], "Si109": [6.56, -0.29, 5.76]}}, {"charge": "−3", "unpaired_electrons": 1, "carriers": "on or beside the defect", "formation_energy_in_r2scan_ev": 16.01, "correction_included_in_hse06_ev": 1.3, "atoms_with_most_spin": [{"atom": "O41", "spin": 0.91, "from_where_the_vacancy_was_made_angstrom": 1.8, "bonds": "La at 2.43, La at 2.52, La at 2.58 Å"}], "other_minima": [{"uncorrected_energy_over_this_in_hse06_ev": 0.3, "unpaired_electrons": 1}, {"uncorrected_energy_over_this_in_hse06_ev": 2.55, "unpaired_electrons": 1, "carriers": "some trapped elsewhere in the film"}], "unpaired_electrons_tried_in_either_method": [1], "starts": {"HSE06": 4, "r²SCAN": 21}, "largest_force_ev_per_angstrom": 0.028, "relaxed_positions_of_atoms_that_moved_over_0.15_angstrom": {"La1": [2.72, 0.57, 9.37], "La2": [9.33, 11.12, 7.87], "La3": [1.6, 6.94, 5.82], "La4": [4.61, 9.41, 4.37], "La5": [11.38, 8.04, 9.26], "La6": [0.39, 6.19, 1.46], "La7": [7.2, 10.15, 10.94], "La8": [9.88, 10.73, 2.47], "La9": [7.28, 5.74, 4.41], "La10": [1.09, 10.79, 6.48], "La11": [8.45, 6.1, 11.61], "La12": [9.25, 1.93, 4.79], "La13": [5.52, 5.48, 8.75], "La14": [8.98, 1.37, 11.0], "La15": [0.67, 12.75, 2.09], "La16": [1.46, 3.49, 7.3], "La17": [3.13, 9.06, 8.95], "La18": [5.68, 0.35, 2.37], "La19": [9.81, 4.62, 8.33], "La20": [3.21, 3.47, 0.86], "O21": [3.51, 7.17, 4.39], "O22": [6.82, 0.75, 9.87], "O23": [8.77, 8.84, 8.9], "O24": [4.04, 8.29, 0.26], "O25": [1.47, 12.38, 4.46], "O26": [6.68, 8.12, 4.03], "O27": [5.2, 0.46, 6.33], "O28": [6.25, -0.96, 4.33], "O29": [9.19, 9.01, 4.19], "O30": [3.54, 6.77, 8.46], "O31": [2.91, 10.58, -0.14], "O33": [6.63, 7.91, 7.89], "O34": [2.05, 9.45, 4.75], "O35": [8.07, 9.25, 1.9], "O36": [2.77, 5.39, 2.37], "O37": [12.27, 10.67, 2.82], "O38": [2.83, 4.46, 9.47], "O39": [4.5, 1.71, 10.81], "O40": [10.5, 6.53, 11.0], "O41": [8.89, 3.9, 10.47], "O42": [4.04, 11.78, 3.84], "O43": [11.15, 11.86, 0.5], "O44": [4.83, 4.99, 4.05], "O45": [11.11, 5.32, 3.21], "O46": [0.92, 7.78, 3.1], "O47": [10.47, 9.52, 6.41], "O48": [9.84, 1.23, 8.76], "O49": [5.03, 2.81, 2.33], "O50": [9.36, 4.79, 5.17], "O51": [4.96, 6.92, 2.28], "O52": [0.92, 4.08, 0.63], "O53": [7.01, 10.48, 6.99], "O54": [10.59, 2.89, 6.84], "O55": [5.53, 9.93, 9.12], "O56": [7.16, 4.63, 2.19], "O57": [6.81, 2.39, 0.66], "O58": [8.44, 7.67, 6.3], "O59": [2.71, 11.06, 8.01], "O60": [1.1, 5.79, 8.01], "O61": [6.13, 3.35, 9.37], "O62": [10.91, 12.47, 6.61], "O63": [1.65, 6.95, 10.27], "O64": [0.25, 4.75, 5.62], "O65": [9.28, 11.1, 10.29], "O66": [11.68, 3.77, 9.44], "O67": [10.8, 2.55, 0.7], "O68": [5.16, 10.43, 1.37], "O69": [3.09, 1.74, 5.2], "O71": [3.17, 4.8, 6.16], "O72": [7.88, 6.07, 8.87], "O73": [11.51, 10.59, 9.12], "O74": [10.92, 9.26, 0.32], "O75": [7.99, 11.85, 1.55], "O76": [10.78, 7.14, 5.16], "O77": [6.64, 7.7, 11.33], "O78": [1.38, 8.55, 7.44], "O79": [2.43, 1.64, 2.55], "O80": [3.52, 2.05, 7.69], "O81": [5.19, 3.04, 5.83], "O82": [2.93, 9.45, 2.34], "O83": [7.85, 0.44, 5.98], "O84": [4.85, 5.77, 11.07], "O85": [10.09, 0.75, 3.17], "O86": [7.39, 2.24, 3.27], "O87": [5.84, 5.41, 6.34], "O88": [8.56, 6.86, 2.81], "O89": [1.47, 1.88, 10.88], "O90": [9.98, 6.82, 7.95], "Si91": [5.97, 9.37, 7.67], "Si92": [2.62, 0.8, 3.94], "Si93": [8.03, 8.33, 3.19], "Si94": [4.27, 1.78, 6.3], "Si95": [6.6, 3.13, 2.16], "Si96": [10.87, 10.75, 10.6], "Si97": [2.29, 5.95, 9.14], "Si98": [3.74, 9.77, 0.96], "Si99": [6.01, 2.07, 10.32], "Si100": [10.93, 1.49, 7.61], "Si101": [8.33, 7.49, 8.04], "Si102": [5.09, 7.06, 0.66], "Si103": [0.2, 2.91, -0.24], "Si104": [1.5, 9.26, 3.22], "Si105": [3.9, 6.11, 3.24], "Si106": [10.81, 5.48, 4.77], "Si107": [9.76, 8.33, 5.61], "Si108": [4.65, 4.58, 5.64], "Si109": [6.48, -0.38, 5.8]}}, {"charge": "−4", "unpaired_electrons": 0, "lowest_of_the_charges_tried_at_fermi_levels": "above 2.59 eV", "formation_energy_in_r2scan_ev": 17.3, "correction_included_in_hse06_ev": 2.13, "unpaired_electrons_tried_in_either_method": [0], "starts": {"HSE06": 2, "r²SCAN": 13}, "largest_force_ev_per_angstrom": 0.02, "relaxed_positions_of_atoms_that_moved_over_0.15_angstrom": {"La1": [2.87, 0.53, 9.38], "La2": [9.32, 11.17, 7.89], "La3": [1.58, 6.94, 5.8], "La4": [4.64, 9.38, 4.37], "La5": [11.33, 8.07, 9.23], "La6": [0.43, 6.15, 1.4], "La7": [7.23, 10.07, 10.99], "La8": [9.77, 10.84, 2.51], "La9": [7.34, 5.73, 4.46], "La10": [1.08, 10.79, 6.52], "La11": [8.48, 5.93, 11.6], "La12": [9.29, 1.99, 4.84], "La13": [5.49, 5.5, 8.8], "La14": [9.06, 1.57, 10.97], "La15": [0.73, 12.67, 2.09], "La16": [1.46, 3.47, 7.27], "La17": [3.13, 9.04, 8.97], "La18": [5.56, 0.36, 2.31], "La19": [9.87, 4.62, 8.64], "La20": [3.41, 3.58, 0.69], "O21": [3.51, 7.15, 4.4], "O22": [7.04, 1.2, 9.64], "O23": [8.73, 8.86, 8.91], "O24": [4.03, 8.3, 0.28], "O25": [1.47, 12.32, 4.51], "O26": [6.71, 8.1, 4.07], "O27": [5.23, 0.45, 6.3], "O28": [6.3, -0.97, 4.29], "O29": [9.22, 9.01, 4.21], "O30": [3.54, 6.79, 8.4], "O31": [2.9, 10.58, -0.09], "O33": [6.61, 7.94, 7.9], "O34": [1.98, 9.39, 4.78], "O35": [8.08, 9.25, 1.94], "O36": [2.84, 5.37, 2.35], "O37": [12.18, 10.61, 2.86], "O38": [2.85, 4.51, 9.41], "O39": [4.73, 1.26, 11.06], "O40": [10.55, 6.44, 10.9], "O41": [8.85, 3.95, 10.46], "O42": [4.05, 11.68, 3.97], "O43": [11.1, 11.85, 0.54], "O44": [4.89, 5.02, 4.09], "O45": [11.12, 5.36, 3.14], "O46": [0.93, 7.72, 3.09], "O47": [10.46, 9.49, 6.46], "O48": [9.94, 1.27, 8.8], "O49": [5.02, 2.87, 2.35], "O50": [9.42, 4.71, 5.06], "O51": [4.97, 6.96, 2.32], "O52": [1.09, 4.07, 0.62], "O53": [7.03, 10.5, 6.97], "O54": [10.68, 2.95, 6.9], "O55": [5.55, 9.99, 9.13], "O56": [7.17, 4.62, 2.26], "O57": [6.87, 2.34, 0.8], "O58": [8.43, 7.65, 6.31], "O59": [2.73, 11.04, 8.04], "O60": [1.07, 5.79, 7.97], "O61": [5.49, 3.47, 9.93], "O62": [10.91, 12.51, 6.61], "O63": [1.66, 6.99, 10.21], "O64": [0.33, 4.75, 5.5], "O65": [9.22, 11.15, 10.27], "O66": [11.87, 3.7, 9.46], "O67": [11.04, 2.48, 0.75], "O68": [5.14, 10.36, 1.46], "O69": [3.07, 1.7, 5.24], "O70": [0.77, 1.12, 7.82], "O71": [3.19, 4.79, 6.17], "O72": [7.82, 6.1, 8.9], "O73": [11.46, 10.63, 9.13], "O74": [10.82, 9.25, 0.28], "O76": [10.77, 7.11, 5.18], "O77": [6.65, 7.67, 11.35], "O78": [1.37, 8.56, 7.47], "O79": [2.51, 1.47, 2.58], "O80": [3.59, 2.04, 7.71], "O81": [5.19, 3.02, 5.8], "O82": [2.87, 9.45, 2.37], "O83": [7.88, 0.44, 5.96], "O84": [4.77, 5.84, 11.1], "O85": [10.11, 0.82, 3.18], "O86": [7.36, 2.26, 3.41], "O87": [5.87, 5.36, 6.41], "O88": [8.59, 6.84, 2.84], "O89": [1.7, 1.87, 10.87], "O90": [9.93, 6.83, 7.99], "Si91": [5.97, 9.41, 7.68], "Si92": [2.63, 0.71, 4.0], "Si93": [8.06, 8.31, 3.21], "Si94": [4.29, 1.77, 6.3], "Si95": [6.61, 3.13, 2.27], "Si96": [10.79, 10.77, 10.6], "Si97": [2.27, 5.98, 9.08], "Si98": [3.72, 9.76, 1.0], "Si99": [6.03, 2.08, 10.5], "Si100": [11.0, 1.53, 7.62], "Si101": [8.31, 7.49, 8.06], "Si102": [5.09, 7.09, 0.7], "Si103": [0.4, 2.87, -0.21], "Si104": [1.45, 9.22, 3.24], "Si105": [3.92, 6.11, 3.26], "Si106": [10.84, 5.47, 4.71], "Si107": [9.76, 8.31, 5.63], "Si108": [4.67, 4.57, 5.66], "Si109": [6.52, -0.38, 5.76]}}]}